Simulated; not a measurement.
{"molecule": "ZrCl3", "what": "The cross section and rate for the ionisation of zirconium trichloride by electrons, with its polarisability, in the gas", "formula": "Cl3Zr", "about": "Each species is calculated as one molecule in vacuum, in its lowest form found. Molecules are chosen to fill series, and some have never been made.", "series": ["The ions of MCl3, in the gas", "The ions of ZrCl2X, in the gas", "The ions of ZrX3, in the gas", "The ions of ZrCp₃₋ₙClₙ, in the gas", "The ions of ZrH₃₋ₙClₙ, in the gas", "The ions of ZrMe₃₋ₙClₙ, in the gas", "The ions of ZrF₃₋ₙClₙ, in the gas", "The ions of ZrClₙ, in the gas", "The ions of ZrCl₃₋ₙBrₙ, in the gas", "The ions of ZrCl₃₋ₙIₙ, in the gas", "The ions of ZrCl₃₋ₙ(NH2)ₙ, in the gas", "The ions of ZrCl₃₋ₙ(NMe2)ₙ, in the gas", "The ions of ZrCl₃₋ₙ(NEtMe)ₙ, in the gas", "The ions of ZrCl₃₋ₙ(NEt2)ₙ, in the gas", "The ions of ZrCl₃₋ₙ(OH)ₙ, in the gas", "The ions of ZrCl₃₋ₙ(OMe)ₙ, in the gas", "The ions of ZrCl₃₋ₙ(OEt)ₙ, in the gas", "The ions of ZrCl₃₋ₙ(OiPr)ₙ, in the gas", "The ions of ZrCl₃₋ₙ(OtBu)ₙ, in the gas"], "method": {"structure": "The lowest form found of the neutral, a doublet, from starts that the learned potential OrbMol-v2 proposed. It was relaxed in ωB97X-D3(BJ), in PySCF.", "cross_section": "The binary-encounter-Bethe (BEB) model of Kim and Rudd (Phys. Rev. A 50, 3954), a formula with no fitted constant, on the binding and kinetic energies of Hartree–Fock orbitals from PySCF 2.15.1. Those are in def2-TZVP. The level with the largest share (99%) of the orbital that ωB97X-D3(BJ)'s ion lacks is moved to ωB97M-V's vertical ionisation energy, as is any that lies above that, and the others keep Hartree–Fock's energies, which are often too deep. The rates depend strongly on those levels, so they're rougher than the peak. It's the total over all the ions that a collision gives, but leaves out excitation followed by autoionisation. Orbitals of like energies are listed together. Atoms beyond Ne have that basis uncontracted, and SBKJC core potentials, after Huo and Kim (Chem. Phys. Lett. 319, 576). Ionisation from those cores is left out.", "on_G₀W₀'s_levels": "The same sum, on ωB97X-D3(BJ)'s orbitals in that basis, with their binding energies from PySCF's G₀W₀ (density-fitted, by analytic continuation), and with no level moved. Each estimates a band of the photoelectron spectrum, without spin–orbit coupling, though beyond about 20 eV a real band often breaks up into satellites. Levels that DFT puts deeper than 40 eV only keep DFT's energies, and are marked so. A level's make-up is Löwdin's, in the free atoms' orbitals. Each spin has levels of its own, which only roughly stand for the ion's multiplets.", "dipole_and_polarisability": "ωB97M-V without its VV10 term, in PySCF, with all electrons in x2c-TZVPPall and diffuse functions. The polarisability is the electronic part alone, from the dipole in small static fields."}, "checks_against_measurements": ["On 1 measured peak cross section of a transition metal's compound, BEB on Hartree–Fock's levels is off by 0.30 Å² (2.0%), but that is too few to judge. BEB on G₀W₀'s levels is off by 9.7%.", "The rates, and the cross sections away from the peak, aren't checked.", "On 23 measured first photoelectron bands of transition metals' compounds (mostly closed shells), G₀W₀ is off by a mean of 0.25 eV (2.6%) and at most 0.7 eV, which passes the limit of 5% that was set beforehand. Their deeper levels aren't checked.", "On 16 measured polarisabilities (of hydrides, halides, three metallocenes and OsO4), ωB97M-V is off by a mean of 0.31 Å³ (3.6%), which passes the limit of 6% that was set beforehand, as do its trends. It had no case like this one, so this counts as unchecked."], "vertical_ionisation_energy_eV": {"ωB97M-V": 8.09, "PBE0-D3(BJ)": 8.06, "r²SCAN-D4": 8.0, "B2GP-PLYP-D3(BJ)": 8.03, "CCSD(T)": 8.08}, "Hartree–Fock_orbitals_[binding_eV,kinetic_eV,electrons]": [[9.7, 32.2, 1, "moved to the ionisation energy"], [12.8, 23.2, 2], [13.2, 22.6, 10], [14.2, 25.3, 4], [14.7, 24.5, 2], [29.2, 16.7, 4], [29.6, 14.9, 2], [41.8, 42.1, 1], [43.3, 40.0, 4], [43.9, 40.6, 1], [70.5, 27.7, 2]], "BEB_cross_section_Å²": {"10 eV": 0.213, "12 eV": 0.424, "15 eV": 1.71, "20 eV": 5.14, "30 eV": 9.29, "50 eV": 12.5, "70 eV": 13.1, "100 eV": 12.6, "200 eV": 9.81, "500 eV": 5.66, "1000 eV": 3.41}, "its_peak": {"eV": 70, "Å²": 13.1}, "BEB_rate_coefficient_for_Maxwellian_electrons_m³_per_s": {"kT = 2 eV": {"value": 3.4e-16, "with_the_methods'_highest_and_lowest_ionisation_energies": [3.4e-16, 3.5e-16]}, "kT = 3 eV": {"value": 2.7e-15, "with_the_methods'_highest_and_lowest_ionisation_energies": [2.7e-15, 2.7e-15]}, "kT = 5 eV": {"value": 1.8e-14, "with_the_methods'_highest_and_lowest_ionisation_energies": [1.8e-14, 1.8e-14]}, "kT = 10 eV": {"value": 9.3e-14, "with_the_methods'_highest_and_lowest_ionisation_energies": [9.3e-14, 9.3e-14]}}, "on_G₀W₀'s_levels": {"G₀W₀_levels_[binding_eV,kinetic_eV,electrons,make-up]": [[8.2, 31.4, 1, "72% Zr 4d, 22% Zr 5s"], [12.1, 23.6, 2, "100% Cl 3p"], [12.5, 23.0, 10, "93% Cl 3p"], [13.3, 25.6, 4, "79% Cl 3p"], [13.7, 24.6, 2, "85% Cl 3p"], [24.7, 16.1, 6, "90% Cl 3s"], [38.1, 40.5, 3, "97% Zr 4p"], [38.7, 40.3, 3, "98% Zr 4p"], [62.3, 27.8, 2, "98% Zr 4s", "DFT's"]], "BEB_cross_section_Å²": {"10 eV": 0.204, "12 eV": 0.414, "15 eV": 2.47, "20 eV": 6.22, "30 eV": 10.8, "50 eV": 14.2, "70 eV": 14.7, "100 eV": 14.0, "200 eV": 10.8, "500 eV": 6.19, "1000 eV": 3.71}, "its_peak": {"eV": 68, "Å²": 14.7}, "BEB_rate_coefficient_for_Maxwellian_electrons_m³_per_s": {"kT = 2 eV": 4.1e-16, "kT = 3 eV": 3.3e-15, "kT = 5 eV": 2.2e-14, "kT = 10 eV": 1.1e-13}, "agreement": "Its first level, at 8.16 eV, is 1% above ωB97M-V's vertical ionisation energy. Its peak is 12% above that on Hartree–Fock's levels, and its rate at kT = 3 eV is 24% above theirs."}, "in_ωB97M-V": {"dipole_moment_D": 0.01, "mean_polarisability_Å³": 12.7}, "atoms_in_ωB97X-D3(BJ)_Å": "Zr 0.000 0.000 0.000; Cl 0.528 -2.265 0.124; Cl -2.109 0.667 -0.729; Cl 1.581 1.603 0.599", "run_times": ["ωB97X-D3(BJ) relaxations of a neutral species, with its vibrations, and its single points in four functionals and with spin–orbit coupling, and its ions at that structure, its Hartree–Fock orbitals and its dipole in small fields, in PySCF (4 atoms): 479 s on 4 vCPUs (AMD EPYC).", "ωB97X-D3(BJ) single points of a neutral and its cation, with the neutral's Hartree–Fock orbitals and G0W0 levels, in PySCF (4 atoms): 78 s on 4 vCPUs (Intel Xeon)."]}